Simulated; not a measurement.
{"material": "P-62m Pd₂Ge(10-10) on Fm-3m HfN(100)", "family": "joints between two conductors", "design": {"substrate": "HfN", "film": "Pd2Ge", "fit": 1}, "method": "One abrupt interface between two stoichiometric slabs in vacuum, at 0 K, with the film strained to the substrate. Indices are on the axes of each space group's standard setting. Each crystal was relaxed beforehand in r²SCAN+rVV10 in VASP. The learned potential PET-MAD ranked its faces and endings, and with D3 chose the arrangement, and but for magnetic metals and some other magnets set the film's thinning and inner displacements and each slab's far face, which DFT holds as they are. r²SCAN+rVV10 in our DFT code (PAW, 480 eV, dipole correction) relaxed up to 6 Å on each side of the interface, and the same atoms of each slab alone, for up to three pairs of endings. The values are those of the pair with the highest work of separation less the cost of its two cuts, which is the potential's less what the bare slabs gain in DFT.", "check_against_measurements": {"summary": "The works were compared with published values for 30 pairs. The 6 pairs of solid elements, whose values rest on estimated surface energies, were 0.27 J/m² off (root mean square), but the 24 of a metal on a carbide, nitride or boride, mostly measured as liquid drops and then raised by 28% (the median by which the solid metals' calculated surface energies exceed their liquids' measured surface tensions), were 1.3 J/m² too high on average, and their differences hardly beat predicting none (1.15 against 1.26 J/m²). The work functions of 41 faces, nearly all of elements, were 0.31 eV off, and 0.11 eV too low on average. Works between other compounds, and the distance, are unchecked. About a fifth of the library was added after this comparison: most of its magnets, ordered alloys and semimetals, every crystal of over 24 atoms, and those with Pr, Nd or a noble gas.", "properties": {"work of separation": {"bar": "missed, with an error in a change of 1.18 J/m², against a bar of 0.45 and 1.44 for predicting no change", "least_change_taken_as_resolved": "1.45 J/m²"}, "contact potential": {"bar": "missed, with an error in a change of 0.41 eV, against a bar of 0.30 and 0.82 for predicting no change", "least_change_taken_as_resolved": "0.45 eV"}}}, "warnings": ["Nothing tests how far the two crystals would react in time, or whether this interface could be grown. Other faces, endings or oxygen contents can give very different values."], "substrate": {"formula": "HfN", "space_group": "Fm-3m", "lattice_lengths_A": [4.514, 4.514, 4.514], "face": "(100)", "cells_in_the_ending": 1, "outer_planes_before_relaxing": "HfN, HfN at 2.3 Å", "on_the_relaxed_bare_face": "each element's outermost atom lies at a depth of 0.0 Å for N and 0.2 Å for Hf", "bare_work_function_eV": 2.15}, "film": {"formula": "Pd2Ge", "space_group": "P-62m", "lattice_lengths_A": [6.668, 6.668, 3.485], "face": "(10-10)", "cells_in_the_ending": 1, "outer_planes_before_relaxing": "Pd, Ge at 0.4 Å, Pd at 0.7 Å, Pd at 2.0 Å", "on_the_relaxed_bare_face": "each element's outermost atom lies at a depth of 0.0 Å for Pd and 0.3 Å for Ge", "note": "The lattice lengths are the unstrained crystal's, and the bare levels the strained film's.", "bare_work_function_eV": 4.72}, "fit": "4 cells of Pd₂Ge(10-10) on 9 of HfN(100), with [1-21-6] along [011], in 91.7 Å² and 180 atoms; the film is strained by +1.5% and −2.8% in the plane and +1.2% along its normal", "values": {"work_of_separation_J_per_m2": 2.7, "shortest_distance_across_A": 2.19, "contact_potential_eV": 2.56}, "standard_errors": {"work_of_separation_J_per_m2": 0.1, "contact_potential_eV": 0.02, "shortest_distance_across_A": 0.06}, "definitions": {"work_of_separation_J_per_m2": "The energy to part the interface into two relaxed slabs, with the film still strained.", "shortest_distance_across_A": "The shortest distance between an atom of the substrate and one of the film.", "contact_potential_eV": "The film's work function less the substrate's, on the bare faces that join.", "standard_errors": "Rough allowances for tied endings, a field in a slab, charge in r²SCAN's bands or a semimetal's gap on the k-mesh. They aren't statistical, and leave out the method's own error."}, "search": ["the learned potential PET-MAD, with D3's dispersion, relaxed 30 placings of 3 pairs of endings, and has a work of separation of 2.47 J/m² for this one", "HfN ends, before relaxing and in one cell of its face, in HfN, HfN at 2.3 Å", "Pd₂Ge ends, before relaxing and in one cell of its face, in Pd, Ge at 0.4 Å, Pd at 0.7 Å, Pd at 2.0 Å"], "other_endings": ["in the same DFT with Pd₂Ge ending in Pd, Ge at 0.3 Å, Pd at 0.7 Å, Pd₂Ge at 2.3 Å, which ranks 0.12 J/m² behind: contact potential +2.61 eV and work of separation 2.51 J/m², with a bare work function of 4.76 eV for Pd₂Ge and Pd–N nearest across (its joined cell's furthest atom, of Pd, moved 0.65 Å)", "in the same DFT with Pd₂Ge ending in Pd₂Ge, Pd at 1.5 Å, Ge at 1.9 Å, Pd at 2.3 Å, which ranks 0.27 J/m² behind: contact potential +2.59 eV and work of separation 2.43 J/m², with a bare work function of 4.74 eV for Pd₂Ge and Pd–N nearest across (its joined cell's furthest atom, of Pd, moved 0.41 Å)", "another pair of endings ties with the first, in this ranking or in the potential's alone, so its values could have come first"], "bonding": "shortest distance across 2.19 Å (Pd–N, the film's atom first); contacts within 1.17 times their covalent radii and 0.7 Å of both atoms' shortest: Pd–N 2.2 per nm² at 2.19 Å, Pd–Hf 10.9 per nm² at 2.58–3.62 Å, Ge–Hf 6.5 per nm² at 2.79–3.02 Å", "structure": {"cell_A": [[9.576, 0.0, 0.0], [0.0, 9.576, 0.0], [0.0, 0.0, 38.4]], "symbols": "Hf N Hf N Hf N Hf N Hf N Hf N Hf N Hf N Hf N Hf N Hf N Hf N Hf N Hf N Hf N Hf N Hf N Hf N Hf N Hf N Hf N Hf N Hf N Hf N Hf N Hf N Hf N Hf N Hf N Hf N Hf N Hf N Hf N Hf N Hf N Hf N Hf N Hf N Hf N Hf N Hf N Hf N Hf N Hf N Hf N Hf N Hf N Hf N Hf N Hf N Hf N Hf N Hf N Hf N Pd Pd Ge Pd Ge Pd Pd Ge Pd Pd Pd Ge Pd Ge Pd Pd Ge Pd Pd Pd Ge Pd Ge Pd Pd Ge Pd Pd Pd Ge Pd Ge Pd Pd Ge Pd Pd Pd Ge Pd Ge Pd Pd Ge Pd Pd Pd Ge Pd Ge Pd Pd Ge Pd Pd Pd Ge Pd Ge Pd Pd Ge Pd Pd Pd Ge Pd Ge Pd Pd Ge Pd", "substrate_atoms": 108, "positions_from_the_learned_potential_A": [[1.6, 1.6, 7.5], [0.01, 9.58, 7.3], [0.0, 9.57, 9.66], [1.6, 1.6, 9.64], [1.6, 1.6, 11.91], [0.0, 0.0, 11.91], [9.57, 9.57, 14.17], [1.6, 1.59, 14.14], [1.6, 1.59, 16.4], [9.57, 9.57, 16.53], [9.52, 9.57, 18.94], [1.6, 1.59, 18.57], [1.6, 4.79, 7.5], [0.01, 3.19, 7.3], [0.0, 3.19, 9.66], [1.6, 4.79, 9.64], [1.6, 4.79, 11.91], [0.0, 3.19, 11.91], [0.0, 3.19, 14.17], [1.6, 4.79, 14.14], [1.6, 4.78, 16.41], [9.57, 3.2, 16.48], [0.02, 3.15, 18.71], [1.6, 4.78, 18.59], [1.6, 7.98, 7.5], [0.01, 6.38, 7.3], [0.0, 6.38, 9.66], [1.6, 7.98, 9.64], [1.6, 7.98, 11.91], [0.0, 6.38, 11.91], [9.57, 6.39, 14.18], [1.6, 7.98, 14.15], [1.57, 7.98, 16.39], [9.57, 6.38, 16.54], [9.57, 6.38, 18.86], [1.57, 7.99, 18.58], [4.79, 1.6, 7.5], [3.2, 9.58, 7.3], [3.19, 9.57, 9.66], [4.79, 1.6, 9.64], [4.79, 1.6, 11.91], [3.19, 0.0, 11.91], [3.19, 0.0, 14.17], [4.79, 1.6, 14.14], [4.78, 1.6, 16.41], [3.19, 9.57, 16.49], [3.14, 0.01, 18.76], [4.76, 1.62, 18.56], [4.79, 4.79, 7.5], [3.2, 3.19, 7.3], [3.19, 3.19, 9.66], [4.79, 4.79, 9.64], [4.79, 4.79, 11.91], [3.19, 3.19, 11.91], [3.19, 3.2, 14.16], [4.79, 4.79, 14.14], [4.79, 4.78, 16.4], [3.19, 3.19, 16.5], [3.2, 3.18, 18.96], [4.79, 4.78, 18.58], [4.79, 7.98, 7.5], [3.2, 6.38, 7.3], [3.19, 6.38, 9.66], [4.79, 7.98, 9.64], [4.79, 7.98, 11.91], [3.19, 6.38, 11.91], [3.19, 6.38, 14.17], [4.79, 7.98, 14.14], [4.81, 7.98, 16.41], [3.19, 6.39, 16.49], [3.23, 6.36, 18.72], [4.76, 7.95, 18.57], [7.98, 1.6, 7.5], [6.39, 9.58, 7.3], [6.39, 9.57, 9.66], [7.98, 1.6, 9.64], [7.98, 1.6, 11.91], [6.38, 0.0, 11.91], [6.39, 9.58, 14.17], [7.98, 1.6, 14.14], [7.97, 1.57, 16.41], [6.38, 0.0, 16.54], [6.35, 0.03, 18.98], [8.01, 1.62, 18.57], [7.98, 4.79, 7.5], [6.39, 3.19, 7.3], [6.39, 3.19, 9.66], [7.98, 4.79, 9.64], [7.98, 4.79, 11.91], [6.38, 3.19, 11.91], [6.38, 3.19, 14.17], [7.98, 4.79, 14.15], [7.97, 4.81, 16.39], [6.39, 3.19, 16.49], [6.38, 3.24, 18.76], [7.98, 4.81, 18.58], [7.98, 7.98, 7.5], [6.39, 6.38, 7.3], [6.39, 6.38, 9.66], [7.98, 7.98, 9.64], [7.98, 7.98, 11.91], [6.38, 6.38, 11.91], [6.38, 6.39, 14.17], [7.98, 7.98, 14.16], [7.97, 7.99, 16.44], [6.39, 6.39, 16.53], [6.39, 6.44, 18.94], [7.98, 7.98, 18.62], [8.74, 2.4, 30.78], [9.22, 9.11, 31.0], [2.11, 9.03, 31.1], [6.25, 2.5, 29.49], [8.04, 0.71, 29.12], [1.13, 0.44, 28.73], [8.25, 2.89, 27.49], [0.82, 7.93, 27.17], [8.64, 0.11, 26.81], [1.47, 0.09, 25.24], [6.74, 2.08, 25.25], [9.21, 1.89, 25.19], [8.67, 9.49, 23.68], [5.58, 3.22, 23.36], [8.3, 2.67, 22.88], [0.94, 0.73, 21.58], [7.92, 0.53, 21.4], [6.07, 2.32, 21.17], [6.35, 0.01, 30.78], [6.82, 6.72, 31.0], [9.29, 6.64, 31.1], [3.86, 0.1, 29.49], [5.64, 7.89, 29.12], [8.31, 7.62, 28.73], [5.86, 0.5, 27.49], [8.0, 5.53, 27.17], [6.25, 7.29, 26.81], [8.76, 7.17, 25.33], [4.28, 9.19, 25.25], [6.81, 9.12, 25.3], [6.44, 7.26, 23.68], [3.13, 0.78, 23.37], [5.93, 0.42, 23.15], [8.57, 7.37, 21.67], [5.83, 8.0, 21.4], [4.03, 0.26, 21.19], [3.95, 7.19, 30.78], [4.43, 4.32, 31.0], [6.9, 4.25, 31.1], [1.47, 7.28, 29.49], [3.25, 5.5, 29.12], [5.92, 5.23, 28.73], [3.46, 7.68, 27.49], [5.61, 3.14, 27.17], [3.86, 4.9, 26.81], [6.26, 4.88, 25.24], [1.98, 6.9, 25.16], [4.47, 6.73, 25.19], [3.76, 4.87, 23.71], [1.02, 8.01, 23.14], [3.68, 7.61, 22.89], [5.63, 5.41, 21.57], [3.08, 5.58, 21.41], [1.72, 7.74, 20.79], [1.56, 4.79, 30.78], [2.04, 1.93, 31.0], [4.51, 1.85, 31.1], [8.65, 4.89, 29.49], [0.85, 3.11, 29.12], [3.52, 2.83, 28.73], [1.07, 5.28, 27.49], [3.22, 0.75, 27.17], [1.46, 2.5, 26.81], [3.9, 2.46, 25.26], [9.03, 4.37, 25.16], [1.93, 4.43, 25.28], [1.48, 2.61, 23.71], [7.92, 5.34, 23.14], [0.97, 5.39, 22.88], [3.34, 3.01, 21.62], [0.77, 3.28, 21.41], [8.21, 4.65, 20.79]], "relaxed_positions_A": [[1.6, 1.6, 7.5], [0.01, 9.58, 7.3], [0.0, 9.57, 9.66], [1.6, 1.6, 9.64], [1.6, 1.6, 11.91], [0.0, 0.0, 11.91], [9.57, 9.57, 14.18], [1.6, 1.58, 14.11], [1.61, 1.59, 16.38], [9.59, 9.56, 16.53], [9.53, 9.56, 18.91], [1.62, 1.58, 18.56], [1.6, 4.79, 7.5], [0.01, 3.19, 7.3], [0.0, 3.19, 9.66], [1.6, 4.79, 9.64], [1.6, 4.79, 11.91], [0.0, 3.19, 11.91], [0.02, 3.18, 14.18], [1.59, 4.79, 14.12], [1.62, 4.76, 16.38], [9.58, 3.18, 16.49], [0.04, 3.15, 18.72], [1.61, 4.77, 18.58], [1.6, 7.98, 7.5], [0.01, 6.38, 7.3], [0.0, 6.38, 9.66], [1.6, 7.98, 9.64], [1.6, 7.98, 11.91], [0.0, 6.38, 11.91], [9.57, 6.39, 14.19], [1.61, 7.98, 14.13], [1.57, 7.97, 16.4], [9.59, 6.37, 16.55], [9.6, 6.36, 18.84], [1.6, 7.96, 18.59], [4.79, 1.6, 7.5], [3.2, 9.58, 7.3], [3.19, 9.57, 9.66], [4.79, 1.6, 9.64], [4.79, 1.6, 11.91], [3.19, 0.0, 11.91], [3.2, 0.01, 14.18], [4.8, 1.58, 14.12], [4.8, 1.59, 16.39], [3.2, 9.55, 16.49], [3.18, -0.01, 18.74], [4.79, 1.59, 18.57], [4.79, 4.79, 7.5], [3.2, 3.19, 7.3], [3.19, 3.19, 9.66], [4.79, 4.79, 9.64], [4.79, 4.79, 11.91], [3.19, 3.19, 11.91], [3.19, 3.19, 14.17], [4.8, 4.78, 14.11], [4.79, 4.77, 16.38], [3.21, 3.17, 16.5], [3.22, 3.17, 18.96], [4.8, 4.76, 18.56], [4.79, 7.98, 7.5], [3.2, 6.38, 7.3], [3.19, 6.38, 9.66], [4.79, 7.98, 9.64], [4.79, 7.98, 11.91], [3.19, 6.38, 11.91], [3.2, 6.36, 14.18], [4.78, 7.98, 14.12], [4.83, 7.97, 16.4], [3.2, 6.38, 16.49], [3.23, 6.34, 18.72], [4.77, 7.93, 18.55], [7.98, 1.6, 7.5], [6.39, 9.58, 7.3], [6.39, 9.57, 9.66], [7.98, 1.6, 9.64], [7.98, 1.6, 11.91], [6.38, 0.0, 11.91], [6.4, 9.56, 14.17], [7.98, 1.6, 14.12], [7.99, 1.55, 16.4], [6.38, -0.0, 16.52], [6.36, 0.01, 19.04], [8.02, 1.61, 18.55], [7.98, 4.79, 7.5], [6.39, 3.19, 7.3], [6.39, 3.19, 9.66], [7.98, 4.79, 9.64], [7.98, 4.79, 11.91], [6.38, 3.19, 11.91], [6.38, 3.19, 14.18], [7.98, 4.77, 14.14], [7.99, 4.81, 16.4], [6.41, 3.18, 16.49], [6.4, 3.2, 18.74], [7.99, 4.79, 18.59], [7.98, 7.98, 7.5], [6.39, 6.38, 7.3], [6.39, 6.38, 9.66], [7.98, 7.98, 9.64], [7.98, 7.98, 11.91], [6.38, 6.38, 11.91], [6.39, 6.39, 14.18], [7.98, 7.97, 14.13], [7.98, 7.98, 16.41], [6.39, 6.37, 16.53], [6.4, 6.43, 18.9], [7.99, 7.97, 18.62], [8.71, 2.43, 30.78], [9.19, 9.14, 31.0], [2.08, 9.07, 31.1], [6.23, 2.53, 29.48], [8.01, 0.75, 29.12], [1.1, 0.47, 28.73], [8.22, 2.92, 27.49], [0.79, 7.96, 27.16], [8.62, 0.14, 26.81], [1.45, 0.13, 25.21], [6.71, 2.1, 25.24], [9.18, 1.92, 25.18], [8.65, 9.55, 23.63], [5.49, 3.22, 23.4], [8.26, 2.74, 22.88], [0.94, 0.76, 21.54], [7.9, 0.64, 21.37], [6.04, 2.39, 21.17], [6.32, 0.04, 30.78], [6.79, 6.75, 31.0], [9.26, 6.67, 31.1], [3.83, 0.14, 29.48], [5.61, 7.93, 29.12], [8.28, 7.65, 28.73], [5.83, 0.53, 27.49], [7.97, 5.57, 27.16], [6.22, 7.32, 26.81], [8.71, 7.23, 25.3], [4.26, 9.22, 25.24], [6.79, 9.15, 25.27], [6.39, 7.29, 23.63], [3.15, 0.87, 23.4], [5.9, 0.46, 23.11], [8.53, 7.42, 21.64], [5.73, 8.03, 21.37], [3.97, 0.3, 21.18], [3.93, 7.22, 30.78], [4.4, 4.36, 31.0], [6.87, 4.28, 31.1], [1.44, 7.32, 29.48], [3.22, 5.53, 29.12], [5.89, 5.26, 28.73], [3.44, 7.71, 27.49], [5.58, 3.17, 27.16], [3.83, 4.93, 26.81], [6.23, 4.91, 25.2], [1.94, 6.93, 25.14], [4.44, 6.76, 25.18], [3.7, 4.9, 23.7], [0.99, 8.06, 23.13], [3.63, 7.66, 22.88], [5.61, 5.42, 21.54], [3.05, 5.62, 21.42], [1.69, 7.76, 20.77], [1.53, 4.83, 30.78], [2.01, 1.96, 31.0], [4.48, 1.89, 31.1], [8.62, 4.92, 29.48], [0.82, 3.14, 29.12], [3.49, 2.87, 28.73], [1.04, 5.32, 27.49], [3.19, 0.78, 27.16], [1.43, 2.54, 26.81], [3.85, 2.51, 25.32], [9.01, 4.42, 25.14], [1.9, 4.47, 25.3], [1.46, 2.67, 23.7], [7.88, 5.38, 23.13], [0.92, 5.45, 22.83], [3.32, 3.04, 21.59], [0.74, 3.32, 21.42], [8.19, 4.69, 20.77]], "largest_force_eV_per_A": 0.048}, "run_times": ["structure search with the learned potential PET-MAD and D3 (180 atoms): 237 s on 16 vCPUs (AMD EPYC).", "r²SCAN+rVV10 relaxation of a slab in our DFT code, 7 runs (72 to 180 atoms): 68 to 1,340 s each on 16 vCPUs (AMD EPYC, Intel Xeon).", "r²SCAN+rVV10 single point of a slab in our DFT code, 3 runs (180 atoms): 492 to 842 s each on 60 vCPUs (Intel Xeon).", "r²SCAN+rVV10 single point of a slab in our DFT code, 4 runs (72 to 108 atoms): 111 to 205 s each on 16 vCPUs (AMD EPYC, Intel Xeon)."]}